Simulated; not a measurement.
{"guest": "S", "face": "Rh(110)", "about": "S on the face and between the atoms under it. That bears on whether it gathers at the face of a growing film of Rh, or is buried in it.", "coverage": "1 S atom in the cell, or 1.6 on each nm²", "method": "Plane-wave PAW DFT in VASP 6.6.1, with its usual datasets at 450 eV. rev-vdW-DF2 made the structures, from the proposals of the learned potential PET-MAD. RPBE, BEEF-vdW and r²SCAN+rVV10 are single points on those, with all lengths scaled to each one's own lattice. The face is an ideal one, in a small cell with no other defect, and energies are electronic unless they say otherwise. The slab is Rh48, 9.3 Å thick with its lowest 12 atoms held, in a cell of 0.61 nm² by 22.9 Å. Its k-mesh is 3×3 for structures and 4×4 shifted for energies, which are extrapolated from a Gaussian smearing of 0.2 eV, and have a dipole correction. The slab's runs have no spin, and each state was tested for a magnet from one start in rev-vdW-DF2. Against rev-vdW-DF2's, lengths are +1.2% in RPBE, +1.2% in BEEF-vdW, -0.3% in r²SCAN+rVV10. A depth is measured from the surface that a ball of radius 4 Å traces as it rolls over the film's nuclei. An atom is on the face where that is negative, shallow down to 2.15 Å, and deep from there to 4.3 Å.", "search": "PET-MAD relaxed 106 starts of the atom, on the face and under it, and found 9 minima that leave the other atoms on their sites. DFT relaxed the lowest few of each zone, and also started in up to three shallow holes where PET-MAD has no minimum. A zone's state is the lowest that ended there. Any structure in which whole planes of the film had slid was set aside, even if lower, since these values are for the unfaulted film. PET-MAD then tried 96 bands between near minima, and 48 pushes of the atom. A top is the highest saddle that DFT converged on the lowest route that was found between two states, and was followed down on both sides. A route may begin at any site on the face whose depth is less than −0.8 Å, since moves along the face are taken to be easier. A lower state or route may exist, and a hop this near the face needn't have the bulk's barrier. Last, as a test, each buried state with a film atom over 0.6 Å off its clean site was shaken at random, by about 0.08 Å an atom, and relaxed again. One such shake can miss an unstable state.", "known_errors": ["Our check against measurements, mostly quoted ones, had only lone atoms in pure metals, with no halogen and only two on a lattice site. It added the interstitials' zero-point energies. For the deepest H's energy against the enthalpy of solution in the bulk, in 14 cases (H), rev-vdW-DF2 was off by a mean 0.11 eV (24% of their mean size), and by 21% in the changes between them, which met our mark. The first figure is 42% in RPBE, 52% in BEEF-vdW and 23% in r²SCAN+rVV10. For the face's state against the deepest, beside the enthalpy of segregation, in 15 cases (C, S, Si and H), rev-vdW-DF2 was off by a mean 0.29 eV (23% of their mean size), and by 56% in the changes between them, which missed our mark. The first figure is 25% in RPBE, 25% in BEEF-vdW and 30% in r²SCAN+rVV10. Those on a lattice site were off by 0.70 eV (50%) and 0.75 eV (79%), against measurements that we had marked beforehand as weak.", "For the barriers against measured ones, most of which are of diffusion in the bulk and were set beside the inner hop's, in 15 cases (C, H, N and O), rev-vdW-DF2 was off by a mean 0.24 eV (18% of their mean size), and by 34% in the changes between them, which missed our mark. The first figure is 17% in RPBE, 19% in BEEF-vdW and 19% in r²SCAN+rVV10.", "In random samples, the differences between a case's states and tops moved by a mean 0.01 eV (1% of their mean size) and at most 0.10 eV, in 174 cases, with two more k-points each way in rev-vdW-DF2. Lone atoms' formation energies then moved by a mean 0.01 eV (1% of their mean size) and at most 0.14 eV, in 171 cases. The Bader charges' grid wasn't tested.", "Our DFT code, a second code with its own datasets, differed on the energies between states and tops by a mean 0.02 eV (1% of their mean size) and at most 0.14 eV, in 122 cases, and in r²SCAN+rVV10 by a mean 0.02 eV (1% of their mean size) and at most 0.15 eV, in 122 cases. It didn't repeat the formation energies.", "On lattice sites, a larger slab moved those differences in rev-vdW-DF2 by a mean 0.11 eV (13% of their mean size) and at most 0.53 eV, in 18 cases, and the formation energies by a mean 0.09 eV (5% of their mean size) and at most 0.59 eV, in 20 cases.", "Between the atoms, a larger slab moved those differences in rev-vdW-DF2 by a mean 0.08 eV (4% of their mean size) and at most 0.37 eV, in 9 cases, and the formation energies by a mean 0.05 eV (4% of their mean size) and at most 0.20 eV, in 9 cases.", "With three times the starts, on the same potential, 1 of 119 states and 1 of 15 tops were new or over 0.05 eV lower."], "states": {"on the face": {"formation_energy_eV": {"from": "H2S less H2, in the gas", "rev-vdW-DF2": -2.47, "RPBE": -1.81, "BEEF-vdW": -2.1, "r²SCAN+rVV10": -2.55, "range": "0.74 eV, 33% of their mean size", "signs": "agree"}, "in_rev-vdW-DF2": {"depth_Å": -1.64, "height_over_the_clean_face's_outermost_atoms_Å": 0.98, "nearest_neighbours_Å": {"Rh": [2.3, 2.49, 2.49, 2.5, 2.5]}, "bader_charge_e": -0.37, "largest_move_of_a_film_atom_Å": 0.12, "strain_energy_of_the_film_without_its_guests_on_the_structures_mesh_eV": 0.12, "wavenumbers_cm-1": "88 136 284", "it_and_its_neighbours_Å": "S 0.00 0.00 0.98; Rh 0.00 0.00 -1.32; Rh 2.22 -0.65 0.05; Rh -2.22 0.65 0.05; Rh -1.32 -1.90 0.04; Rh 1.32 1.90 0.04"}}, "shallow": {"formation_energy_eV": {"from": "H2S less H2, in the gas", "rev-vdW-DF2": 0.84, "RPBE": 1.3, "BEEF-vdW": 0.94, "r²SCAN+rVV10": 0.85, "range": "0.46 eV, 47% of their mean size", "signs": "agree"}, "energy_over_that_on_the_face_eV": {"rev-vdW-DF2": 3.32, "RPBE": 3.11, "BEEF-vdW": 3.04, "r²SCAN+rVV10": 3.4, "range": "0.36 eV, 11% of their mean size", "signs": "agree"}, "in_rev-vdW-DF2": {"depth_Å": 1.44, "height_over_the_clean_face's_outermost_atoms_Å": -1.76, "nearest_neighbours_Å": {"Rh": [2.12, 2.24, 2.24, 2.29, 2.29]}, "bader_charge_e": -0.15, "largest_move_of_a_film_atom_Å": 1.41, "strain_energy_of_the_film_without_its_guests_on_the_structures_mesh_eV": 2.47, "wavenumbers_cm-1": "242 305 426", "it_and_its_neighbours_Å": "S 0.00 0.00 -1.76; Rh 0.31 -0.84 0.16; Rh -2.09 0.11 -2.57; Rh 1.56 1.40 -2.57; Rh 0.21 -0.56 -3.97; Rh -0.71 2.03 -0.96"}}, "deep": {"formation_energy_eV": {"from": "H2S less H2, in the gas", "rev-vdW-DF2": 2.16, "RPBE": 2.3, "BEEF-vdW": 1.98, "r²SCAN+rVV10": 2.14, "range": "0.32 eV, 15% of their mean size", "signs": "agree"}, "energy_over_that_on_the_face_eV": {"rev-vdW-DF2": 4.63, "RPBE": 4.11, "BEEF-vdW": 4.08, "r²SCAN+rVV10": 4.68, "range": "0.60 eV, 14% of their mean size", "signs": "agree"}, "in_rev-vdW-DF2": {"depth_Å": 3.55, "height_over_the_clean_face's_outermost_atoms_Å": -3.79, "nearest_neighbours_Å": {"Rh": [2.13, 2.13, 2.14, 2.14, 2.15, 2.15]}, "bader_charge_e": -0.12, "largest_move_of_a_film_atom_Å": 0.37, "strain_energy_of_the_film_without_its_guests_on_the_structures_mesh_eV": 2.58, "wavenumbers_cm-1": "436 462 468", "it_and_its_neighbours_Å": "S 0.00 0.00 -3.79; Rh 2.01 0.71 -3.83; Rh -2.01 -0.72 -3.83; Rh -0.49 1.39 -5.35; Rh 0.49 -1.39 -5.35; Rh -0.50 1.40 -2.25; Rh 0.50 -1.40 -2.25"}}}, "doubts": ["Some of these results are doubtful; see the notes after them."], "notes_on_the_results": {"doubts": ["The shallow state has one of the film's atoms 1.4 Å off its site, so its energy includes that rearrangement.", "The deep state isn't the lowest that was found. A structure with one of the film's atoms moved by over 1.5 Å lies 0.64 eV lower, in rev-vdW-DF2 on the structures' mesh, and such structures weren't sought for themselves."]}, "run_times": ["rev-vdW-DF2 single points on a crystal at several volumes in VASP (1 atoms): 361 s on 16 vCPUs (AMD EPYC).", "RPBE single points on a crystal at several volumes in VASP (1 atoms): 28 s on 16 vCPUs (Intel Xeon).", "BEEF-vdW single points on a crystal at several volumes in VASP (1 atoms): 242 s on 16 vCPUs (Intel Xeon).", "r²SCAN+rVV10 single points on a crystal at several volumes in VASP (1 atoms): 82 s on 16 vCPUs (AMD EPYC).", "a search with the learned potential PET-MAD, 6 runs (48 to 49 atoms): 18 to 6,180 s each on 16 vCPUs (AMD EPYC, Intel Xeon).", "rev-vdW-DF2 relaxation of a slab in VASP, with the learned potential PET-MAD choosing the steps, 15 runs (48 to 49 atoms): 656 to 2,696 s each on 16 vCPUs (AMD EPYC, Intel Xeon).", "rev-vdW-DF2 single point on a slab in VASP, with Bader's charges by critic2, 6 runs (48 to 49 atoms): 573 to 880 s each on 16 vCPUs (AMD EPYC, Intel Xeon).", "RPBE, BEEF-vdW and r²SCAN+rVV10 single points on a slab in VASP, 6 runs (48 to 49 atoms): 1,880 to 3,598 s each on 16 vCPUs (AMD EPYC, Intel Xeon).", "rev-vdW-DF2 test for spin in VASP (48 atoms): 7,636 s on 16 vCPUs (Intel Xeon).", "rev-vdW-DF2 test for spin, force constants of a guest, and single point without it in VASP, 5 runs (49 atoms): 4,733 to 11,652 s each on 16 vCPUs (AMD EPYC).", "rev-vdW-DF2 search for a saddle in VASP, with the learned potential PET-MAD choosing the steps, 6 runs (49 atoms): 1,734 to 5,149 s each on 16 vCPUs (AMD EPYC, Intel Xeon).", "rev-vdW-DF2 relaxations from a saddle's two sides in VASP, with the learned potential PET-MAD choosing the steps, 3 runs (49 atoms): 2,052 to 4,869 s each on 16 vCPUs (AMD EPYC, Intel Xeon).", "rev-vdW-DF2 band between two minima in VASP, with the learned potential PET-MAD choosing the steps, 2 runs (49 atoms): 2,364 to 19,716 s each on 32 vCPUs (AMD EPYC).", "rev-vdW-DF2 relaxation of a molecule, and its single points in four functionals, in VASP, 2 runs (2 to 3 atoms): 132 to 206 s each on 16 vCPUs (AMD EPYC)."]}